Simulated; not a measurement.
{"step": "CNH* → CN* + H*", "face": "θ-CuAl₂(001)", "about": "Part of a network of reactions for the thermal atomic layer deposition of CuAl2 on itself. The slab was cut from the crystal at rev-vdW-DF2's lattice (a = 6.044, c = 4.870 Å), and is 7.1 Å thick, with its lowest 55% of atoms held and Al outermost. In rev-vdW-DF2 it had the lowest surface energy of 29 endings of 9 low-index faces that aren't polar, each in its smallest cell, at chemical potentials midway between those of the film's equilibria with its two neighbouring solids. In rev-vdW-DF2's tests of this slab with Cl, CO and an adatom, a finer k-mesh than the energies' moved an energy of adsorption by up to 0.07 eV (5.8%), a wider cell (where the site was the same) by 0.02 eV (1.8%), and more held layers by 0.10 eV (8.0%), where the percentages are of those energies' mean size. The film is taken to be this form of the crystal, though it may grow in another, or be amorphous.", "method": "Plane-wave PAW DFT in our DFT code. rev-vdW-DF2 made the structures and vibrations, from starts that learned potentials proposed, and r²SCAN+rVV10, optB88-vdW and RPBE are single points on those structures. optB88-vdW is close kin to rev-vdW-DF2, so their agreement shows little, and RPBE has no dispersion, so it binds large fragments too weakly. A star marks what is adsorbed. Each fragment is alone in its cell on a clean face, where a film that grows is crowded and rough. Energies are electronic, with no zero-point energy unless they say so. The slab is Al64Cu24, with its lowest 48 atoms held, in a cell of 1.46 nm² by 22.5 Å, with a dipole correction. Its k-mesh is 3×3 for structures and 3×3 for energies, which are extrapolated from a Gaussian smearing of 0.2 eV. Each energy had a search for lower electronic states. rev-vdW-DF2's also tested for a magnet, and the other methods have spin only where it found one. Wavenumbers are with the slab held still, so by the reduced mass the stretch of a bond to one of its atoms is too low, by up to about half where that atom is much the lighter. Reactants and products are each at their lowest found, and apart, from runs that aren't among those timed here. Atoms count as bonded within 1.22 times the sum of their covalent radii plus 0.1 Å, and hollows of different stacking aren't told apart.", "search": "The learned potential PET-MAD began 18 scans and 40 guesses with the bonds half made, and refined the lowest, which it also tried at 24 other places. Another learned potential climbed from 32 copies of the lowest tops. DFT tried 1 of the lowest paths, and a lower one may exist. Moves between sites and conformers are taken to be faster than the step. One calculator jumped between all these structures, which is the likely cause of any warning on its trajectory's energy.", "known_errors": ["Against 15 barriers of small molecules on Ru, Rh, Ir and NiAl, derived from measurements (three are those of functionals that match molecular beams, one of them RPBE), the mean absolute error was 0.41 eV (46% of the mean size) in rev-vdW-DF2, 0.50 (55%) in r²SCAN+rVV10, 0.35 (39%) in optB88-vdW and 0.16 (18%) in RPBE. On average rev-vdW-DF2 put the 7 from the gas 0.56 eV (77%) too low, the 5 splittings on the surface 0.29 eV (31%) too low and the 3 recombinations 0.28 eV (22%) too high. In rev-vdW-DF2, 29 differences between them of over 0.2 eV (0.87 on average) were 58% off, and 86% had the right sign. So rev-vdW-DF2 missed our pass mark (0.2 eV and 25%, with differences under 50% off and 85% right in sign). RPBE met it. Trends between faces are barely tested. No measured case had a halogen, a precursor or a large ligand, or was on Mo or a silicide.", "A random 162 steps were searched again on PET-MAD alone, about three times as hard and from another seed. In rev-vdW-DF2 its top was over 0.1 eV lower (about 14% of a typical barrier) in 24, and that much higher in 11. Only 10 of the lower ones were converged saddles that lead to the products, and those were at most 0.5 eV lower.", "As a test of the program alone, VASP made r²SCAN+rVV10 single points on the same structures for 1099 steps of smaller fragments without spin. Its barriers differed from our DFT code's by a mean 0.004 eV (0.6% of their mean size), and by at most 0.03."], "outcome": "The top is a saddle that was converged on DFT's forces, with a negative curvature along its mode. DFT relaxations from its two sides gave the structures before and after it. Those could stop at 0.05 eV/Å, so either may be a shelf and no true minimum.", "top_above_the_reactants_eV": {"rev-vdW-DF2": 1.01, "r²SCAN+rVV10": 1.03, "optB88-vdW": 0.93, "RPBE": 0.98, "range": "0.10 eV, 10% of their mean size (0.10 eV without RPBE)"}, "reaction_energy_eV": {"rev-vdW-DF2": 0.15, "r²SCAN+rVV10": -0.06, "optB88-vdW": 0.02, "RPBE": 0.0, "range": "0.21 eV, of values near zero (0.21 eV without RPBE)", "signs": "differ"}, "rates": {"about": "By transition-state theory, at kT/h over the highest in free energy of the top and the two sides, with no tunnelling, diffusion or count of equivalent paths. Where two fragments meet, a constant is per site, and is to be multiplied by both coverages. The adsorbate's atoms vibrate harmonically on a rigid slab, with imaginary modes and those under 50 cm⁻¹ raised to that, which understates the entropy of what is loosely bound.", "°C": [200, 300, 400], "forward": {"rev-vdW-DF2_zero_point_change_to_the_top_eV": -0.19, "rev-vdW-DF2_prefactor_over_the_top_at_300_°C_per_s": "1.9e+13", "log10_rate_constant_per_s": {"rev-vdW-DF2": [4.5, 6.1, 7.2], "r²SCAN+rVV10": [4.2, 5.9, 7.1], "optB88-vdW": [5.3, 6.8, 7.8], "RPBE": [4.8, 6.3, 7.4], "range": [1.1, 0.9, 0.7], "range_without_RPBE": [1.1, 0.9, 0.7]}}, "backward": {"rev-vdW-DF2_zero_point_change_to_the_top_eV": -0.04, "rev-vdW-DF2_prefactor_over_the_top_at_300_°C_per_s": "2.0e+12", "log10_rate_constant_per_s": {"rev-vdW-DF2": [3.6, 5.1, 6.2], "r²SCAN+rVV10": [1.1, 3.0, 4.4], "optB88-vdW": [3.1, 4.7, 5.8], "RPBE": [2.3, 4.1, 5.3], "range": [2.5, 2.1, 1.8], "range_without_RPBE": [2.5, 2.1, 1.8]}}}, "in_rev-vdW-DF2": {"apart": {"CNH*": "C to 3 Al and 1 Cu; N to 2 Al", "CN*": "C to 1 Al; N to 1 Al", "H*": "H to 1 Al"}, "along_the_path": {"before": {"eV_against_the_top_on_the_structures_mesh": -0.76, "parting_N2–H3_Å": 1.03, "bonded": "C to 2 Al; N to 1 Al"}, "top": {"eV_against_the_top_on_the_structures_mesh": 0.0, "parting_N2–H3_Å": 1.52, "bonded": "C to 2 Al; N to 1 Al; H to 1 Al"}, "after": {"eV_against_the_top_on_the_structures_mesh": -0.71, "parting_N2–H3_Å": 2.85, "bonded": "C to 1 Al; N to 1 Al; H to 1 Al"}}, "at_the_top": {"bonds_to_the_slab_Å": {"C1–Al(s)": [2.04, 2.14], "N2–Al(s)": [1.91], "H3–Al(s)": [1.78]}, "own_bonds_Å": {"C1–N2": 1.26}, "bader_charge_e": -2.06, "bader_charges_e": {"C1": -0.32, "N2": -1.38, "H3": -0.35}, "work_function_eV": {"clean": 4.06, "with_it": 4.17}, "largest_move_of_a_slab_atom_Å": 0.84, "wavenumbers_cm-1": "1101i 232 301 313 440 463 874 977 1506", "structure_Å": "C1 0.00 0.00 1.31; N2 1.23 0.12 1.55; H3 2.01 -1.18 1.49; Al(s) -1.11 1.50 0.26; Al(s) -0.75 -1.65 0.38; Al(s) 2.22 1.18 0.29; Al(s) 2.74 -2.23 0.26"}}, "notes_on_the_results": {"doubts": ["CN* moves an atom of the slab by 0.77 Å, so it doesn't simply lie on the face as that was cut.", "The top moves an atom of the slab by 0.84 Å, so it doesn't simply lie on the face as that was cut."]}, "run_times": ["a search for a fragment's poses with the learned potential PET-MAD (91 atoms): 180 s on 16 vCPUs (AMD EPYC).", "a search for a step's saddles with the learned potential PET-MAD (91 atoms): 1,113 s on 16 vCPUs (AMD EPYC).", "rev-vdW-DF2 search for a saddle and its ends in our DFT code, with the learned potential PET-MAD choosing the steps (91 atoms): 689 s on 16 vCPUs (AMD EPYC).", "rev-vdW-DF2 relaxation of a slab in our DFT code (88 atoms): 45 s on 16 vCPUs (AMD EPYC).", "rev-vdW-DF2 single point on a slab in our DFT code, with a search for lower electronic states, 3 runs (88 to 91 atoms): 23 to 221 s each on 16 vCPUs (AMD EPYC).", "r²SCAN+rVV10 single point on a slab in our DFT code, with a search for lower electronic states, 2 runs (88 to 91 atoms): 96 to 168 s each on 16 vCPUs (AMD EPYC).", "optB88-vdW single point on a slab in our DFT code, with a search for lower electronic states, 2 runs (88 to 91 atoms): 29 to 50 s each on 16 vCPUs (AMD EPYC).", "RPBE single point on a slab in our DFT code, with a search for lower electronic states, 2 runs (88 to 91 atoms): 28 to 41 s each on 16 vCPUs (AMD EPYC).", "searches for saddles and their ends with a learned potential, and not DFT (91 atoms): 15 s on one shared H100.", "rev-vdW-DF2 force constants of an adsorbate by finite differences in our DFT code (91 atoms): 550 s on 16 vCPUs (AMD EPYC)."]}